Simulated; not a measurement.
{"formula": "GeSbCl", "space_group": "P2/m", "property": "electric field gradients and quadrupole couplings", "method": {"name": "r²SCAN+rVV10", "program": "dft", "known_error": "In our tests on 74 crystals, 83 quadrupole couplings of various elements lay typically 10% from the measured ones, and within 25% four times in five, though small ones can be far off."}, "notes": ["The gradients are for atoms at rest. Vzz is the tensor's principal value of largest size. A coupling is the size of eQVzz/h, for the isotope's tabulated quadrupole moment Q (Stone, IAEA, INDC(NDS)-0833, 2021).", "Spin–orbit coupling is left out, which can move the gradients at and beside Sb. In our tests it moved some heavy elements' by next to nothing, and Bi's in Bi₂Se₃ by over half."], "caution": "The crystal's structure or ground state is in some doubt; see the notes after the results.", "values": {"sites": {"Ge": {"Vzz_1e21_V_per_m2": 13.7, "asymmetry": 0.18, "isotope": "73Ge", "quadrupole_coupling_size_MHz": 64.7, "highest_NQR_line_MHz": 10.8}, "Sb": {"Vzz_1e21_V_per_m2": -17.8, "asymmetry": 0.0, "isotope": "121Sb", "quadrupole_coupling_size_MHz": 234, "highest_NQR_line_MHz": 70.3}, "Cl": {"Vzz_1e21_V_per_m2": 21.3, "asymmetry": 0.05, "Vzz_axis": "towards a neighbouring Ge", "isotope": "35Cl", "quadrupole_coupling_size_MHz": 42.1, "highest_NQR_line_MHz": 21.1}}}, "structure": {"cell": {"a": 6.819, "b": 4.116, "c": 6.415, "beta": 91.61}, "sites": [["Ge", "2m", 0.1786, 0, 0.0132], ["Sb", "2n", 0.3564, 0.5, 0.8339], ["Cl", "2m", 0.227, 0, 0.3555]], "relaxed_in": "r²SCAN+rVV10", "starting_structure": "a calculated one from the Alexandria database"}, "ground_state": {"method": "r²SCAN+rVV10", "program": "dft", "energy_above_hull_meV_per_atom": 64, "magnetic_order": "none"}, "notes_on_the_results": {"notes": ["By Löwdin's projections, Cl's p orbital along the axis of Vzz holds 1.54 electrons, and the two across it 1.92 each on average. These counts move charge from anions to cations, so they compare only between sites with like neighbours, and to about 0.03 electron. In our tests such counts followed large changes of a gradient, but not always those of about 10%.", "The remaining notes are on the crystal's structure and ground state.", "At its size, the gap in r²SCAN+rVV10 is typically 20 to 40% too narrow, by our tests, and can be under half the real one."]}, "run_times": {"this_property": ["r²SCAN+rVV10 single point with electric field gradients (6 atoms, 216 k-points): 10 s on 4 vCPUs (AMD EPYC).", "r²SCAN+rVV10 single point (6 atoms, 216 k-points): 12 s on 4 vCPUs (AMD EPYC).", "Together these used 88 vCPU-seconds."]}}